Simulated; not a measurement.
{"formula": "Cs2ZrI6", "space_group": "Fm-3m", "property": "refractive index and optical absorption", "method": {"name": "r²SCAN+rVV10 by independent particles, moved to HSE06's gap, without excitons, local fields, phonons or spin–orbit coupling", "program": "dft", "known_error": "In our tests on 54 crystals with direct gaps over 1.2 eV, it missed the refractive index measured below the gap by 3% on average, while Abbe numbers were about a quarter too high, and absorption near the edge was often only half the measured."}, "notes": ["If p, d or f levels of I form a band edge, spin–orbit coupling mixes them, which can brighten a weak or forbidden transition, though not one that parity forbids.", "The onsets share the error of HSE06's gap. In our tests on 150 semiconductors to which it gave 1 to 4 eV, HSE06 missed the measured gap by 0.3 eV on average, and was up to about 1 eV too narrow in ionic ones.", "The remaining notes are on the crystal's structure and ground state.", "The gap of a halide in r²SCAN+rVV10 is typically 25 to 35% too narrow, by our tests.", "With spin–orbit coupling a gap in r²SCAN+rVV10 is usually too narrow, so it needn't be nearer the real one than the gap without."], "caution": "Some of these results are doubtful; see the notes after them.", "values": {"refractive_index_at_long_wavelengths": 2.13, "electronic_permittivity": 4.54, "refractive_index_at_589_nm": 2.32, "abbe_number": null, "onset_of_direct_absorption_at_1_per_μm_eV": 2.77, "onset_above_band_gap_eV": 0.17, "onset_of_direct_absorption_at_10_per_μm_eV": 2.95, "direct_absorption_at_589_nm_per_μm": 0, "efficiency_of_an_ideal_solar_cell_0.5_μm_thick_by_direct_absorption_percent": 7.7}, "structure": {"cell": {"a": 11.603}, "sites": [["Cs", "8c", 0.25, 0.25, 0.25], ["Zr", "4a", 0, 0, 0], ["I", "24e", 0.2469, 0, 0]], "relaxed_in": "r²SCAN+rVV10", "starting_structure": "a calculated one from the Materials Project"}, "ground_state": {"method": "r²SCAN+rVV10", "program": "dft", "energy_above_hull_meV_per_atom": 0, "magnetic_order": "none"}, "notes_on_the_results": {"notes": ["Every transition is moved up by 0.60 eV, which makes the least direct gap 2.63 eV, as in HSE06. The band gap in HSE06 is 2.61 eV, and without phonons nothing is absorbed between the two.", "The transition across r²SCAN+rVV10's least direct gap, at X, is forbidden or nearly so: its Kane energy 2|p|²/m is under 0.01 eV. The first transition at that point whose mean Kane energy is 1 eV or more lies 0.48 eV higher.", "Up to 10 eV, the mean ε₂, smoothed by 0.1 eV, has peaks of 7.1 at 3.2 eV, 3.4 at 5.2 eV, 5.4 at 7.3 eV and 5.0 at 8.3 eV.", "The index rises by 0.2472 from 656 to 486 nm, for an Abbe number of 5.4, which doesn't count, since the crystal absorbs at or near those wavelengths.", "Sunlight (AM1.5G) offers 5.0 mA/cm² above the band gap of 2.61 eV, of which a film 500 nm thick on a mirror, with no reflection at its front, absorbs 3.6. With only the radiative loss of a perfect absorber with that gap, a film's efficiency would be 7.7%.", "Spin–orbit coupling, which is left out, narrows the least direct gap by 0.22 eV, and may move the onsets by as much."]}, "run_times": {"this_property": ["HSE06 single point with band energies (9 atoms, 3×3×3 k-mesh, bands at 3 k-points): 19 s on 16 vCPUs (Intel Xeon).", "r²SCAN+rVV10 single point with independent-particle optics (9 atoms, 4×4×4 k-mesh, 136 bands, k·p interpolation between the k-points): 53 s on 4 vCPUs (Intel Xeon).", "r²SCAN+rVV10 single point with independent-particle optics (9 atoms, 4×4×4 k-mesh, 1 k-point for the optics, 26 empty bands): 35 s on 4 vCPUs (Intel Xeon).", "Together these used 11 vCPU-minutes."]}}